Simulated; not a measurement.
{"formula": "Cu2FeGeSe4", "space_group": "I-42m", "property": "shifts of the vibrations at Γ with pressure", "method": {"name": "harmonic modes at Γ, from force constants by displacements in r²SCAN, in cells with 2% less and more volume, with the shape and atoms relaxed, in the same magnetic order", "program": "The DFT code, with our own scripts for the modes and their slopes", "known_error": "We haven't tested a magnet's slopes against measurement, but in 14 insulators without moments, half of 62 measured slopes, all under 10 cm⁻¹ per GPa, were met within 0.4."}, "notes": ["A Grüneisen parameter is −d ln ν/d ln V, and a slope is that times the frequency over the bulk modulus, both at zero pressure and 0 K.", "In our tests, two codes' Grüneisen parameters differed by up to 0.15 for lines above 170 cm⁻¹, and mostly by up to 0.4 for those from 90 to 150, and none under 90 was compared. For a line near 90 cm⁻¹ that pressure softens fast, they were −5.9 and −4.4.", "Polar modes are taken at their transverse frequencies.", "The magnetic order lowers the symmetry, and so splits some lines. Their means are given.", "The remaining notes are on the crystal's structure and ground state.", "r²SCAN can choose the wrong magnetic order, or give one to a crystal that really has none."], "caution": "The crystal's structure or ground state is in some doubt; see the notes after the results.", "values": {"highest_mode_slope_cm-1_per_GPa": 4.3, "highest_mode_gruneisen_parameter": 1.13, "least_gruneisen_parameter_of_modes_from_50_cm-1": -1.3, "modes": [{"frequency_cm-1": 69, "symmetry": "E", "allowed_in": "Raman and infrared", "gruneisen_parameter": -1.3, "slope_cm-1_per_GPa": -1.4, "kinetic_energy_and_motion": "Se 43%, Cu 34%, Fe 17%"}, {"frequency_cm-1": 74, "symmetry": "B1", "allowed_in": "Raman", "gruneisen_parameter": 0.1, "slope_cm-1_per_GPa": 0.1, "kinetic_energy_and_motion": "Cu 73%, Se 27%"}, {"frequency_cm-1": 90, "symmetry": "B2", "allowed_in": "Raman and infrared", "gruneisen_parameter": -0.5, "slope_cm-1_per_GPa": -0.7, "kinetic_energy_and_motion": "Se 47%, Fe 29%, Ge 24%"}, {"frequency_cm-1": 93, "symmetry": "E", "allowed_in": "Raman and infrared", "gruneisen_parameter": -0.1, "slope_cm-1_per_GPa": -0.2, "kinetic_energy_and_motion": "Cu 43%, Se 39%"}, {"frequency_cm-1": 156, "symmetry": "B2", "allowed_in": "Raman and infrared", "gruneisen_parameter": 2.2, "slope_cm-1_per_GPa": 5.0, "kinetic_energy_and_motion": "Cu 77%, Se 16%; stretches Cu–Se"}, {"frequency_cm-1": 167, "symmetry": "A1", "allowed_in": "Raman", "gruneisen_parameter": 1.6, "slope_cm-1_per_GPa": 3.8, "kinetic_energy_and_motion": "Se 100%"}, {"frequency_cm-1": 167, "symmetry": "E", "allowed_in": "Raman and infrared", "gruneisen_parameter": 2.0, "slope_cm-1_per_GPa": 5.0, "kinetic_energy_and_motion": "Cu 55%, Se 23%; stretches Cu–Se"}, {"frequency_cm-1": 178, "symmetry": "A2", "allowed_in": "neither Raman nor infrared", "gruneisen_parameter": 1.66, "slope_cm-1_per_GPa": 4.3, "kinetic_energy_and_motion": "Se 100%; stretches Cu–Se"}, {"frequency_cm-1": 192, "symmetry": "A1", "allowed_in": "Raman", "gruneisen_parameter": 1.46, "slope_cm-1_per_GPa": 4.1, "kinetic_energy_and_motion": "Se 100%"}, {"frequency_cm-1": 194, "symmetry": "E", "allowed_in": "Raman and infrared", "gruneisen_parameter": 2.5, "slope_cm-1_per_GPa": 7.1, "kinetic_energy_and_motion": "Se 56%, Cu 44%; stretches Cu–Se"}, {"frequency_cm-1": 213, "symmetry": "B1", "allowed_in": "Raman", "gruneisen_parameter": 2.06, "slope_cm-1_per_GPa": 6.4, "kinetic_energy_and_motion": "Se 73%, Cu 27%; stretches Cu–Se"}, {"frequency_cm-1": 223, "symmetry": "E", "allowed_in": "Raman and infrared", "gruneisen_parameter": 2.08, "slope_cm-1_per_GPa": 6.8, "kinetic_energy_and_motion": "Fe 56%, Se 42%"}, {"frequency_cm-1": 233, "symmetry": "B2", "allowed_in": "Raman and infrared", "gruneisen_parameter": 1.99, "slope_cm-1_per_GPa": 6.8, "kinetic_energy_and_motion": "Se 52%, Fe 38%"}, {"frequency_cm-1": 246, "symmetry": "E", "allowed_in": "Raman and infrared", "gruneisen_parameter": 1.43, "slope_cm-1_per_GPa": 5.2, "kinetic_energy_and_motion": "Ge 59%, Se 41%; stretches Ge–Se"}, {"frequency_cm-1": 261, "symmetry": "B2", "allowed_in": "Raman and infrared", "gruneisen_parameter": 1.13, "slope_cm-1_per_GPa": 4.3, "kinetic_energy_and_motion": "Ge 49%, Se 31%, Fe 20%; stretches Ge–Se"}], "bulk_modulus_GPa": 68, "percent_change_of_axes_for_1_percent_of_volume": {"a": 0.31, "c": 0.38}}, "structure": {"cell": {"a": 5.611, "c": 11.005}, "sites": [["Cu", "4d", 0, 0.5, 0.25], ["Fe", "2a", 0, 0, 0], ["Ge", "2b", 0, 0, 0.5], ["Se", "8i", 0.2519, 0.2519, 0.128]], "relaxed_in": "r²SCAN", "starting_structure": "a calculated one from the Materials Project"}, "ground_state": {"method": "r²SCAN", "program": "dft", "energy_above_hull_meV_per_atom": 13, "magnetic_order": "antiferromagnetic"}, "notes_on_the_results": {"notes": ["A separate calculation of its harmonic spectrum, by frozen waves, found no imaginary mode at its own wavevectors.", "The remaining notes are on the crystal's structure and ground state.", "Without a U, the gap in r²SCAN of a compound with moments on an open d shell can be several times too narrow."]}, "run_times": {"this_property": ["r²SCAN relaxation in a fixed cell, 7 runs (16 atoms, 120 k-points, spin-polarised): from 35 s (1 step) to 80 s (4 steps) on 16 vCPUs (AMD EPYC), summing to 6.8 min.", "r²SCAN finite-difference Γ-point phonons with their ground state, 3 runs (16 atoms, 120 k-points, spin-polarised): 14 to 19 min each on 16 vCPUs (AMD EPYC), summing to 50 min.", "Together these used 15 vCPU-hours."]}}